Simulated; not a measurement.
{"formula": "CrHf3S6", "space_group": "R-3", "property": "magnetic ground state among collinear orders", "method": {"name": "r²SCAN", "program": "dft", "known_error": "On metals of V to Ni other than oxides and halides in our tests, it told rightly whether a magnet has a net moment or is an antiferromagnet in 82 of 96, made strong magnets' net moments 14% too large on average, and gave moments to 13 of 22 that have no magnetic order. Its competing phases and elements may have used any of our builds. Put on one zero, their energies agreed within 0.13 meV per atom in nine of ten, but about one magnetic run in fifty ended in another state."}, "notes": ["The moments are spins alone, and a site's is that within a sphere whose radius is about 0.4 of its atom's shortest bond.", "A label such as Hf2 counts that element's sites, in the structure's order.", "The values with spin–orbit coupling rest on a further run, with no atom moved and the spins started along c. All the others leave it out.", "Plain r²SCAN's moments in the antiferromagnetic metals that we tested were about right where the measured ones are large, but 1 to 2 μB too high where those are about 2 μB or less. Plain r²SCAN also gives moments, small or large, to many metals that have no magnetic order.", "Without a U, r²SCAN can turn an insulating sulfide or selenide with moments into a metal, as r²SCAN did GaV₄S₈ in our tests, though most such metals had no gap in HSE06 either.", "r²SCAN puts the magnetic metals Cr, Fe and Co too low in energy beside many of their compounds, so this crystal's energy above the hull may be too high."], "caution": "Some of these results are doubtful; see the notes after them.", "values": {"magnetic_order": "antiferromagnetic", "kind_of_order_is_decided_in_this_method": true, "net_moment_μB_per_formula_unit": 0.0, "site_moments_μB": {"Cr": [3.53, -3.53], "Hf2": [0.05, -0.05]}, "with_spin_orbit": {"sizes_of_spin_moments_μB": {"Cr": 3.52}}, "without_it_on_the_same_k_points": {"sizes_of_spin_moments_μB": {"Cr": 3.52}}, "list_of_orders": [{"order": "the ground state's order (spins opposed in none of the Cr–Cr pairs at 6.20 Å and all at 7.07 Å)", "energy_meV_per_magnetic_atom": -65}, {"order": "spins opposed in 2/3 of the Cr–Cr pairs at 6.20 Å and 2/3 at 7.07 Å", "energy_meV_per_magnetic_atom": -1.9}, {"order": "parallel spins", "energy_meV_per_magnetic_atom": 0}, {"order": "spins opposed in 2/3 of the Cr–Cr pairs at 6.20 Å and 1/3 at 7.07 Å", "energy_meV_per_magnetic_atom": 3.1}]}, "structure": {"cell": {"a": 6.2, "c": 18.274}, "sites": [["Cr", "3a", 0, 0, 0], ["Hf", "3b", 0, 0, 0.5], ["Hf", "6c", 0, 0, 0.1727], ["S", "18f", 0.0044, 0.3286, 0.0843]], "relaxed_in": "r²SCAN", "starting_structure": "a calculated one from the Alexandria database"}, "ground_state": {"method": "r²SCAN", "program": "dft", "energy_above_hull_meV_per_atom": 6}, "notes_on_the_results": {"notes": ["By their coarse meshes of k-points, the list's energies can be several meV off.", "Spins are parallel out to 6.20 Å, and opposed in all of the Cr–Cr pairs at 7.07 Å and in all at 9.40 Å. The spins form alternating (001) layers, 6.1 Å apart. With its spins parallel, the net moment is 4.11 μB per formula unit, which counts the spin outside the spheres too.", "This is the lowest state found from six collinear starts. The list's distances and energies, per Cr, are from rougher runs with fewer k-points, on the structure relaxed from parallel spins. With the full k-points, and relaxed only where that promised a gain, this state lies 60 meV per Cr below parallel spins. Relaxing this order promised next to no gain, so its structure is the one to which the parallel start relaxed."]}}